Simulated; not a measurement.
{"formula": "C10H10N8Ni", "space_group": "P-1", "property": "band gap", "method": {"name": "HSE06, without phonons or spin–orbit coupling", "program": "dft", "known_error": "In our tests on 44 magnetic insulators of 3d metals, HSE06 missed the measured gap, mostly an edge of absorption, by 0.7 eV on average, and was usually too wide."}, "notes": ["Whether the gap is direct is judged in the zone of the magnetic cell, which is twice as large as the crystal's primitive cell and folds its bands.", "HSE06 can open a false gap in a magnetic chalcogenide, pnictide or intermetallic compound of V, Cr, Fe, Co or Ni that is really a metal, or make a real gap far too wide: in one of our tests three times the measured one.", "Excitations within a partly filled d shell can absorb light far below this gap.", "The remaining notes are on the crystal's structure and ground state.", "r²SCAN makes azides too stable beside N₂. So an azide can seem stable though the real one would release energy by giving off N₂.", "r²SCAN+rVV10 can choose the wrong magnetic order, or give one to a crystal that really has none."], "structure": {"cell": {"a": 7.963, "b": 8.867, "c": 10.142, "alpha": 83.84, "beta": 66.42, "gamma": 65.16}, "sites": [["Ni", "2i", 0.1994, 0.0194, 0.4759], ["C", "2i", 0.0787, 0.4448, 0.2254], ["C", "2i", 0.0875, 0.3361, 0.3337], ["C", "2i", 0.1686, 0.3795, 0.0835], ["C", "2i", 0.1957, 0.9397, 0.7744], ["C", "2i", 0.2519, 0.8445, 0.8794], ["C", "2i", 0.2607, 0.2077, 0.0556], ["C", "2i", 0.2649, 0.1079, 0.1704], ["C", "2i", 0.3277, 0.7068, 0.6237], ["C", "2i", 0.3532, 0.6728, 0.8526], ["C", "2i", 0.3878, 0.6027, 0.7232], ["N", "2i", 0.1097, 0.8594, 0.4115], ["N", "2i", 0.181, 0.1703, 0.3072], ["N", "2i", 0.1945, 0.7846, 0.2957], ["N", "2i", 0.2363, 0.8732, 0.6467], ["N", "2i", 0.2578, 0.1928, 0.5549], ["N", "2i", 0.279, 0.7113, 0.1842], ["N", "2i", 0.3803, 0.1588, 0.6027], ["N", "2i", 0.5001, 0.872, 0.3469], ["H", "2i", 0.0035, 0.5777, 0.2535], ["H", "2i", 0.0189, 0.381, 0.4461], ["H", "2i", 0.1168, 0.0742, 0.7912], ["H", "2i", 0.1672, 0.4607, -0.0042], ["H", "2i", 0.2178, 0.9036, 0.9804], ["H", "2i", 0.33, 0.152, 0.9463], ["H", "2i", 0.3387, -0.0265, 0.1532], ["H", "2i", 0.3522, 0.6585, 0.5208], ["H", "2i", 0.4029, 0.5958, 0.9313], ["H", "2i", 0.4603, 0.4688, 0.7003]], "relaxed_in": "r²SCAN+rVV10", "starting_structure": "a measured one from the Crystallography Open Database"}, "values": {"band_gap_eV": 3.58, "gap_type": "direct", "least_direct_gap_eV": 3.58}, "ground_state": {"method": "r²SCAN+rVV10", "program": "dft", "energy_above_hull_meV_per_atom": 283, "band_gap_eV": 2.3, "magnetic_order": "antiferromagnetic"}, "notes_on_the_results": {"notes": ["The remaining notes are on the crystal's structure and ground state.", "Its volume ends 9% smaller and its cell's b ends 6% shorter than in the measured structure from which it began. The calculation leaves out thermal and zero-point expansion."]}, "run_times": {"this_property": ["HSE06 single point with band energies (116 atoms, 6 k-points, bands at 6 k-points, spin-polarised): 2.4 min on 32 vCPUs (AMD EPYC)."]}}